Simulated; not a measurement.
{"material": "amorphous Hf₈₅Al₁₅ oxynitride with 13% N", "nominal_atomic_percent": {"Al": 5.34, "Hf": 30.28, "N": 8.37, "O": 56.01}, "how_its_cells_were_made": "The learned potential PET-MAD-S 1.6 cooled 6 melts of about 102 atoms (starting temperature 4300 to 4500 K) at 95 to 300 K/ps, with its pressure corrected to DFT's, to 45% of their starting temperature, and then to 300 K in a few ps. VASP, in r²SCAN+rVV10 without spin, then relaxed each glass's atoms and volume at 0 K. Springs kept the hot anions from pairing. So fast a quench leaves more disorder than a real glass has, and the composition may really crystallise or unmix.", "cell": "Number 1 of 6. One cell's values scatter about the glass's.", "atoms_in_the_cell": {"Al": 5, "Hf": 31, "N": 9, "O": 56}, "structure": {"method": "A learned potential's quench, last relaxed in r²SCAN+rVV10 by our DFT code.", "cubic_cell_side_angstrom": 10.76, "positions_angstrom": {"Al": [[6.9, 9.88, 4.12], [8.18, 2.14, 3.55], [6.24, 7.13, 8.58], [6.41, 3.85, 6.69], [9.38, 7.95, 9.94]], "Hf": [[5.44, 1.55, 1.87], [8.91, 4.84, 9.02], [7.2, 7.28, 1.88], [3.74, 6.57, 1.93], [1.66, 8.77, 0.84], [5.91, 4.75, 3.54], [3.92, 5.4, 6.99], [9.47, 9.78, 1.73], [5.94, 7.37, 5.33], [3.31, 9.41, 4.27], [5.5, 4.71, 10.14], [9.62, 2.75, 6.69], [10.68, 5.97, 1.22], [10.44, 0.23, 4.83], [10.1, 10.56, 8.88], [1.62, 4.03, 4.26], [8.96, 8.08, 6.65], [10.26, 2.34, 1.33], [2.65, 6.52, 9.59], [2.3, 1.42, 6.8], [4.76, 1.59, 4.9], [7.68, 1.62, 10.56], [0.63, 5.62, 7.1], [0.61, 7.73, 3.87], [1.53, 9.01, 7.21], [4.97, 9.43, 10.56], [5.33, 1.92, 8.51], [2.58, 0.89, 9.86], [9.14, 5.17, 3.98], [2.17, 0.86, 2.32], [2.39, 3.75, 1.13]], "N": [[9.36, 0.55, 0.19], [1.78, 6.66, 0.69], [2.6, 8.25, 2.74], [10.44, 9.68, 6.61], [1.28, 2.62, 2.78], [1.48, 0.03, 8.4], [1.24, 7.34, 8.13], [3.7, 5.09, 0.21], [5.28, 4.02, 8.15]], "O": [[5.28, 7.86, 1.21], [1.68, 0.07, 4.21], [9.47, 6.33, 7.64], [1.93, 8.39, 5.33], [0.58, 1.79, 5.98], [8.03, 3.93, 7.31], [8.83, 6.02, 2.13], [3.02, 10.41, 0.72], [4.29, 7.29, 6.4], [9.44, 3.44, 2.86], [8.85, 8.88, 8.57], [7.02, 7.04, 7.03], [7.31, 2.27, 1.87], [6.14, 0.1, 0.73], [7.64, 9.11, 2.74], [3.16, 8.44, 10.05], [2.33, 5.01, 8.22], [0.43, 5.66, 3.29], [7.13, 5.91, 9.58], [0.69, 10.41, 1.76], [4.81, 6.5, 3.68], [3.12, 2.23, 8.4], [6.58, 0.85, 3.91], [3.67, 0.16, 6.02], [10.02, 6.9, 5.21], [4.05, 0.43, 3.21], [5.31, 9.11, 4.37], [2.92, 4.81, 2.83], [7.54, 8.97, 5.48], [6.1, 8.69, 9.24], [8.33, 8.27, 0.55], [5.73, 2.7, 10.5], [9.61, 1.5, 8.16], [5.87, 2.14, 6.44], [7.07, 1.12, 8.79], [10.1, 9.28, 3.87], [8.88, 1.57, 5.2], [3.61, 2.14, 1.16], [2.21, 5.4, 5.71], [9.81, 6.27, 10.19], [7.32, 6.38, 4.02], [0.43, 4.13, 0.69], [9.41, 0.84, 2.89], [1.29, 1.86, 0.29], [6.09, 5.36, 1.61], [10.75, 9.04, 10.34], [7.55, 3.77, 4.39], [4.62, 6.38, 8.81], [4.44, 0.26, 9.32], [10.68, 7.97, 1.92], [5.51, 4.98, 5.64], [5.02, 2.96, 3.43], [8.78, 3.34, 10.45], [10.52, 4.26, 5.4], [10.57, 4.05, 8.11], [3.09, 2.76, 5.39]]}}, "density": {"method": "The volume that VASP's r²SCAN+rVV10 gave after the learned potential's quench.", "known_error": "It was 4% from the measured density (root mean square) in 45 oxide glasses and dense films.", "g_per_cm3": 8.92}, "thermal_conductivity": {"method": "Calculated by the harmonic theory of Allen and Feldman, in r²SCAN+rVV10 without spin, by our plane-wave PAW DFT code. That relaxed the cell's atoms again at its volume, to 0.003 eV/Å, and found its force constants by perturbation theory, at 500 eV and Γ. They were interpolated to 4×4×4 wavevectors, with the long-ranged forces of the Born charges. A mode's diffusivity sums its couplings to the others by the heat flux, and we gave that sum's delta function a Gaussian's standard deviation of 1.2 meV, which is four spacings of the lower half of the modes. The modes have Bose–Einstein statistics, and the structure is frozen at every temperature. Anharmonicity, the long free paths of sound waves, any electrons' heat and a film's interfaces are left out.", "known_error": "It usually reads low, and it failed its check on films. For about 55 bulk oxide glasses at room temperature, it gave a median 0.8 of the measured value, and 0.65 to 1.1 for eight in ten. About a quarter of those were measured as diffusivities, which we multiplied by our own heat capacities. For 19 oxide and nitride films the median was 0.8 too, but that range was 0.5 to 1.6, and it predicted the changes between one laboratory's films no better than assuming none. In–Zn and In–Ga–Zn oxides read 0.45 to 0.75, and no oxide of Hf or Zr could be checked. Other temperatures are nearly unchecked, and the cold values can be much lower still, as Si₃N₄'s was at 100 K.", "at_300_k_w_per_m_k": 0.796, "along_x_y_and_z_at_300_k_w_per_m_k": [0.796, 0.8, 0.792], "by_temperature_w_per_m_k": {"100 K": 0.372, "150 K": 0.52, "200 K": 0.639, "250 K": 0.729, "300 K": 0.796, "400 K": 0.881, "500 K": 0.929, "600 K": 0.958}}, "dielectric_response": {"method": "Perturbation theory in r²SCAN+rVV10 by our DFT code, on a shifted 2×2×2 mesh, with the ions' part from the harmonic modes at Γ. One soft mode can dominate that part in a cell.", "known_error": "These weren't themselves checked against measurements. In 356 oxide cells both constants were a median 2% above those of a method in VASP, whose static constant erred by about 25% against measured oxides. That one was 1.6 to 1.8 times too high for five of nine films with much La or Zr, and only 0.4 to 0.6 of the four highest measured constants, those of Nb₂O₅, SrTa₂O₆, LaLuO₃ and a bismuth borate.", "electronic_dielectric_constant": 4.6, "static_dielectric_constant": 22.2, "mean_born_charges_e": {"Al": 3.13, "Hf": 4.88, "N": -3.12, "O": -2.48}}, "notes_on_the_results": {"remarks": ["1 of the 6 melts showed Bragg peaks at first, and ended amorphous only when cooled again, faster."]}, "run_times": ["r²SCAN+rVV10 relaxation, perturbation theory with a field and Allen–Feldman sums in our DFT code (101 atoms): 878 s on 16 vCPUs (AMD EPYC)."]}